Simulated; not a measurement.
{"material": "amorphous Si₅₂B₄₈ oxide", "family": "silicate glasses and oxynitrides", "design": {"base": "Si", "second": "B", "second_percent": 48, "third": null, "third_percent": 0, "fourth": null, "fourth_percent": 0, "nitrogen": 0}, "nominal_atomic_percent": {"B": 17.39, "O": 63.77, "Si": 18.84}, "method": "One cell of this glass, which learned potentials quenched from the melt and DFT then relaxed. One cell's values scatter about the glass's. Springs kept the hot anions from pairing. So fast a quench leaves more disorder than a real glass has, and the composition may really crystallise or unmix. VASP then calculated the cells in r²SCAN+rVV10 at one k-point, without spin. A cell counts as relaxed if no force is over 0.15 eV/Å. A learned potential proposes how the ions follow a strain or a field, and directions in which it slides are pinned. That can leave one cell's modulus a fifth too high. The moduli are Voigt's averages, an upper bound. Neighbours are counted within 1.32 times the cation's usual distance to its three nearest anions, and their means are over the cations. The mean bond length averages each kind of bond's median. The formation energy is from the elements' crystals and molecules, whose runs had their own cutoff and k-meshes, with no correction. The electrons' responses are plain r²SCAN's. The spectrum is of independent electrons on a finer mesh, with the empty bands raised by HSE06's shift. Tauc's line is fitted where α is 30,000 to 200,000 per cm, and no gap is given where it ends well below the cells' lowest transitions. The index is at 633 nm, from ε∞ in a finite field, with that spectrum's dispersion.", "check_against_measurements": {"summary": "Against measurements on dense films and bulk glasses of oxides and oxynitrides, this method's mean error, and its root-mean-square error in a change, were: density 1% low and 5% (45 cases); Young's modulus 18% low and 21% (29 cases); index 1% high and 3% (34 cases); dielectric constant κ 3% low and 37% (76 cases); Tauc gap 13% low and 23% (31 cases, and 1 with no value). Over amorphous materials of all sorts, they were 1% high and 2% for 50 bond lengths, and 1% high and 13% for 53 coordination numbers. No formation energy or thermal conductivity was compared.", "properties": {"density": {"bar": "met", "least_change_taken_as_resolved": "12%"}, "Young's modulus": {"bar": "missed, with an error in a change of 21% (23% among films), against a bar of 11% and 64% for predicting no change", "least_change_taken_as_resolved": "26%"}, "refractive index": {"bar": "missed, with an error in a change of 4.1% among films, against a bar of 3.5% and 19% for predicting no change", "least_change_taken_as_resolved": "7%"}, "dielectric constant κ": {"bar": "missed, with an error in a change of 37% (45% among films), against a bar of 15% and 90% for predicting no change", "least_change_taken_as_resolved": "57%"}, "Tauc gap": {"bar": "missed, with an error in a change of 23%, against a bar of 9% and 39% for predicting no change", "least_change_taken_as_resolved": "26%"}, "mean bond length": {"bar": "missed, with an error in a change of 2.7% among films, against a bar of 2% and 22% for predicting no change", "least_change_taken_as_resolved": "4%"}, "mean coordination number": {"bar": "missed, with an error in a change of 13% (15% among films), against a bar of 10% and 69% for predicting no change", "least_change_taken_as_resolved": "17%"}}}, "atoms_in_the_cell": {"B": 16, "O": 62, "Si": 19}, "density_g_per_cm3": 2.2, "youngs_modulus_gpa": 48.992, "mean_coordination": 3.514, "mean_bond_length_angstrom": 1.524, "formation_energy_ev_per_atom": -2.76, "static_dielectric_constant": 3.917, "refractive_index": 1.49, "tauc_gap_ev": 8.208, "bulk_modulus_gpa": 25.782, "shear_modulus_gpa": 20.702, "electronic_dielectric_constant": 2.198, "hse06_gap_between_levels_at_gamma_ev": 7.476, "failures": [], "structure_from_the_learned_potential": {"cubic_cell_side_angstrom": 10.888, "positions_angstrom": {"B": [[1.568, 7.356, 5.725], [10.772, 9.497, 2.27], [2.636, 5.74, 1.397], [5.659, 6.35, 1.832], [9.636, 0.045, 8.096], [10.045, 0.901, 2.924], [0.273, 6.551, 9.515], [3.476, 10.24, 7.79], [5.383, 5.51, 8.402], [1.08, 10.474, 8.057], [1.592, 9.022, 3.854], [2.498, 1.652, 1.451], [6.355, 10.382, 10.833], [3.398, 2.655, 8.296], [7.773, 8.895, 6.292], [9.572, 5.093, 3.086]], "O": [[0.249, 7.027, 5.803], [10.073, 10.661, 2.154], [3.269, 5.331, 0.238], [6.684, 9.954, 9.571], [4.972, 8.244, 5.1], [2.481, 4.871, 2.439], [1.518, 2.621, 1.552], [4.507, 10.046, 6.953], [10.571, 6.952, 8.352], [7.267, 2.232, 9.627], [6.921, 6.616, 4.26], [4.544, 2.285, 8.103], [1.303, 3.153, 4.083], [9.209, 3.837, 0.525], [6.846, 9.83, 5.877], [2.637, 1.031, 0.25], [1.148, 7.43, 10.042], [2.474, 6.74, 6.536], [2.141, 3.041, 8.42], [4.724, 10.766, 4.39], [3.721, 10.497, 9.112], [4.881, 6.923, 2.805], [3.32, 1.307, 2.509], [9.317, 10.153, 9.168], [9.366, 1.967, 2.446], [2.48, 9.833, 3.188], [7.949, 8.589, 7.646], [6.452, 5.758, 7.584], [10.714, 0.962, 4.124], [5.479, 5.042, 1.506], [2.121, 6.993, 1.542], [0.207, 8.827, 1.133], [8.322, 8.186, 10.516], [2.182, 10.153, 7.311], [8.544, 8.29, 5.316], [0.713, 2.281, 6.365], [10.789, 10.693, 7.408], [8.776, 1.025, 7.679], [2.359, 0.886, 4.915], [6.74, 9.693, 1.063], [8.923, 5.773, 6.653], [6.547, 7.034, 1.083], [0.352, 4.732, 7.241], [0.031, 5.327, 10.103], [7.802, 3.474, 7.37], [10.775, 4.661, 2.569], [8.432, 4.351, 2.889], [8.46, 5.213, 9.222], [4.148, 5.425, 7.86], [9.499, 6.279, 3.749], [7.064, 2.573, 1.331], [5.539, 5.381, 9.743], [5.68, 0.654, 0.132], [9.758, 2.99, 9.069], [8.315, 8.214, 2.538], [4.562, 5.693, 5.171], [1.159, 10.643, 9.411], [0.287, 8.997, 3.486], [4.909, 3.096, 10.806], [2.071, 8.27, 4.868], [2.645, 9.265, 0.268], [2.666, 4.151, 6.156]], "Si": [[6.235, 2.152, 10.878], [2.563, 10.596, 10.241], [7.901, 5.064, 7.698], [4.763, 4.691, 0.102], [1.54, 8.121, 0.545], [10.465, 6.131, 6.969], [8.051, 9.15, 9.197], [3.51, 5.516, 6.377], [8.328, 7.38, 3.975], [1.271, 3.826, 2.641], [9.622, 4.347, 9.966], [8.359, 2.384, 8.437], [1.014, 1.773, 4.858], [5.323, 6.87, 4.363], [5.251, 9.761, 5.568], [3.282, 0.25, 3.742], [8.493, 3.146, 1.786], [7.548, 8.289, 1.087], [1.418, 3.572, 7.016]]}}, "structure_relaxed_by_dft": {"cubic_cell_side_angstrom": 10.863, "positions_angstrom": {"B": [[1.58, 7.355, 5.696], [10.7, 9.461, 2.257], [2.649, 5.765, 1.479], [5.684, 6.306, 1.85], [9.592, 0.055, 8.055], [10.003, 0.883, 2.95], [0.285, 6.513, 9.512], [3.471, 10.214, 7.758], [5.356, 5.515, 8.41], [1.066, 10.45, 8.018], [1.557, 9.029, 3.842], [2.524, 1.681, 1.428], [6.323, 10.326, 10.788], [3.363, 2.646, 8.326], [7.785, 8.89, 6.256], [9.551, 5.095, 3.039]], "O": [[0.257, 7.044, 5.81], [10.007, 10.635, 2.15], [3.278, 5.332, 0.322], [6.649, 9.887, 9.527], [4.956, 8.205, 5.102], [2.475, 4.902, 2.528], [1.556, 2.661, 1.549], [4.507, 10.027, 6.924], [10.55, 6.936, 8.359], [7.225, 2.218, 9.576], [6.934, 6.633, 4.244], [4.497, 2.247, 8.125], [1.201, 3.164, 4.085], [9.209, 3.745, 0.501], [6.84, 9.801, 5.838], [2.635, 1.058, 0.224], [1.178, 7.37, 10.051], [2.493, 6.702, 6.469], [2.115, 3.06, 8.436], [4.716, 10.722, 4.354], [3.708, 10.454, 9.086], [4.875, 6.876, 2.805], [3.352, 1.322, 2.475], [9.271, 10.171, 9.154], [9.341, 1.98, 2.52], [2.408, 9.879, 3.169], [7.963, 8.579, 7.608], [6.432, 5.798, 7.603], [10.704, 0.906, 4.139], [5.516, 4.993, 1.524], [2.137, 7.024, 1.597], [0.176, 8.799, 1.115], [8.325, 8.156, 10.478], [2.175, 10.139, 7.271], [8.575, 8.304, 5.283], [0.704, 2.257, 6.378], [10.744, 10.649, 7.37], [8.723, 1.021, 7.612], [2.39, 0.951, 4.894], [6.715, 9.643, 1.049], [8.891, 5.793, 6.644], [6.578, 6.992, 1.112], [0.343, 4.731, 7.207], [0.036, 5.278, 10.079], [7.744, 3.489, 7.334], [10.746, 4.67, 2.5], [8.4, 4.37, 2.83], [8.438, 5.185, 9.21], [4.131, 5.388, 7.851], [9.501, 6.262, 3.741], [7.051, 2.523, 1.314], [5.507, 5.37, 9.75], [5.65, 0.627, 0.107], [9.724, 2.964, 8.995], [8.353, 8.208, 2.515], [4.604, 5.639, 5.173], [1.15, 10.64, 9.372], [0.253, 8.955, 3.468], [4.881, 3.074, 10.796], [2.07, 8.288, 4.849], [2.621, 9.267, 0.28], [2.667, 4.107, 6.142]], "Si": [[6.206, 2.125, 10.838], [2.55, 10.585, 10.212], [7.869, 5.075, 7.682], [4.755, 4.668, 0.138], [1.534, 8.108, 0.563], [10.438, 6.14, 6.96], [8.043, 9.122, 9.162], [3.521, 5.47, 6.354], [8.35, 7.383, 3.958], [1.262, 3.845, 2.646], [9.605, 4.299, 9.931], [8.307, 2.375, 8.377], [0.999, 1.768, 4.862], [5.33, 6.839, 4.362], [5.246, 9.73, 5.541], [3.282, 0.277, 3.716], [8.471, 3.114, 1.781], [7.56, 8.257, 1.078], [1.406, 3.561, 7.014]]}}, "run_times": ["melt and quench on the learned potential PET-MAD-S 1.6, 6 runs (97 to 102 atoms): 4,270 to 4,907 s each on 4 vCPUs (AMD EPYC).", "r²SCAN+rVV10 relaxation in VASP, 6 runs (97 to 102 atoms): 249 to 910 s each on 16 vCPUs (AMD EPYC, Intel Xeon).", "r²SCAN response to a field in VASP, 4 runs (97 to 102 atoms): 766 to 1,856 s each on 16 vCPUs (AMD EPYC, Intel Xeon).", "r²SCAN response to a field in VASP (again, by damped steps, as the Born charges had missed their sum rule), 2 runs (102 atoms): 1,504 to 1,667 s each on 16 vCPUs (AMD EPYC).", "r²SCAN+rVV10 force constants in VASP, 4 runs (97 to 102 atoms): 583 to 870 s each on 16 vCPUs (AMD EPYC).", "r²SCAN+rVV10 elastic constants in VASP, 6 runs (97 to 102 atoms): 715 to 1,002 s each on 16 vCPUs (AMD EPYC, Intel Xeon).", "HSE06 levels in VASP, 4 runs (97 to 102 atoms): 106 to 145 s each on 16 vCPUs (AMD EPYC, Intel Xeon).", "r²SCAN optical spectrum in VASP, 4 runs (97 to 102 atoms): 381 to 402 s each on 16 vCPUs (AMD EPYC, Intel Xeon)."]}